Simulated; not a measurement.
{"formula": "V2O3(SeO4)2", "space_group": "C2/c", "property": "relaxed structure and formation energy", "method": {"name": "r²SCAN", "program": "dft", "known_error": "On oxides and halides in our tests, it missed measured formation enthalpies by 0.07 eV per atom and volumes by 1% on average. Its competing phases and elements may have used any of our builds. Put on one zero, their energies agreed within 0.13 meV per atom in nine of ten, but about one magnetic run in fifty ended in another state."}, "notes": ["The hull is built from a list of measured and predicted phases of these elements, in the same method. Most of those were relaxed by a learned potential and then loosely by DFT, which in a few left the potential's cell as it was.", "In our tests the cohesive energies of 22 transition metals missed by 0.4 eV per atom on average, and a compound carries its elements' errors in proportion.", "A label such as O1 counts that element's sites, in the structure's order.", "The formation energy is relative to bcc V, trigonal Se and O₂ molecules.", "Our list of phases has no other structure of this formula, so none was compared.", "In our tests on thirteen oxides of pentavalent V, the gap in r²SCAN was from 13% narrower than the measured one to 30% wider, and more often wider."], "structure": {"cell": {"a": 15.398, "b": 5.567, "c": 9.815, "beta": 111.54}, "sites": [["V", "8f", 0.1214, 0.0863, 0.2933], ["Se", "8f", 0.1467, 0.3647, 0.5995], ["O", "4e", 0, 0.1123, 0.25], ["O", "8f", 0.0909, 0.4059, 0.1254], ["O", "8f", 0.0956, 0.1095, 0.6181], ["O", "8f", 0.1474, 0.3634, 0.4306], ["O", "8f", 0.1514, 0.1157, 0.9113], ["O", "8f", 0.2445, 0.151, 0.2805]], "relaxed_in": "r²SCAN", "before_relaxation": {"source": "a calculated one from the Materials Project", "space_group": "C2/c", "cell": {"a": 15.435, "b": 5.559, "c": 9.736, "beta": 111.96}, "sites": [["V", "8f", 0.1216, 0.0861, 0.2921], ["Se", "8f", 0.1464, 0.3708, 0.5989], ["O", "4e", 0, 0.1086, 0.25], ["O", "8f", 0.0904, 0.397, 0.1236], ["O", "8f", 0.0938, 0.1168, 0.6174], ["O", "8f", 0.1468, 0.3686, 0.4278], ["O", "8f", 0.1545, 0.114, 0.9167], ["O", "8f", 0.2444, 0.1478, 0.2779]]}}, "values": {"formation_energy_eV_per_atom": -1.428, "energy_above_hull_meV_per_atom": 28, "cohesive_energy_eV_per_atom": 4.47, "band_gap_eV": 2.45, "gap_is_direct": false, "least_direct_gap_eV": 2.46, "density_g_per_cm3": 3.7, "volume_Å3_per_atom": 13.04, "magnetic_order": "none", "dimensions_of_bonding": 3, "is_polar": false, "nearest_neighbours_Å": {"V–O": 1.56, "Se–O": 1.61}, "neighbours": {"V": "6 O (1 at 1.56, 4 at 1.76 to 1.99 and 1 at 2.35 Å) [VO₆ octahedron, uneven bonds, angles 77 to 104°]", "Se": "4 O (1 at 1.61, 2 at 1.66 and 1 at 1.67 Å) [SeO₄ tetrahedron, angles 106 to 113°]", "O1": "2 V at 1.76 Å (171° apart)", "O2": "1 Se at 1.61 Å and 1 V at 2.35 Å (Se–O–V 137°)", "O3, O4 and O6": "1 Se at 1.66 to 1.67 Å and 1 V at 1.95 to 1.99 Å (Se–O–V 127 to 133°)", "O5": "1 V at 1.56 Å"}, "shortest_distances_of_other_pairs_Å": {"V–V": 3.52}, "lowest_mixture_of_other_formulas": [{"formula": "V2O3(SeO3)2", "space_group": "P2_1/c", "share_of_atoms": 0.867, "formation_energy_eV_per_atom": -1.676, "structure_is_from": "the Materials Project"}, {"formula": "O2", "space_group": "C2/m", "share_of_atoms": 0.133, "formation_energy_eV_per_atom": -0.028, "structure_is_from": "the Materials Project"}], "energy_above_that_mixture_meV_per_atom": 28}, "notes_on_the_results": {"notes": ["DFT reaches this structure both by itself and after a learned potential has taken the relaxation's first steps. No distortion of lower symmetry was looked for, except any that an order of spins or orbitals brings, so the crystal may be unstable against one.", "Through its 6 O, V shares corners with 1 V (V–O–V 171°) and 4 Se. Through its 4 O, Se shares corners with 4 V.", "The relaxed crystal is itself among the listed phases, one from the Materials Project, and the Materials Project or the COD lists a sample in its space group.", "No moments survive from a start with parallel spins.", "The band gap is indirect, from a point near k = (0.78, 0, −0.56) to the zone-boundary point k = (1, 0, 0). At their nearest, the two edges' k-points lie 0.28 Å⁻¹ apart. The least direct gap lies at the zone-boundary point k = (1, 0, 0). Here k is in the reciprocal axes of the conventional cell."]}, "run_times": {"relaxation_and_ground_state": ["The learned potential PET-OMat, first guess at the structure, which DFT may not use (30 atoms): 13 s on 4 vCPUs (AMD EPYC).", "r²SCAN single point, 3 runs (30 atoms): from 40 s (108 k-points) to 68 s (30 k-points, spin-polarised) on 4 vCPUs (Intel Xeon), summing to 2.5 min.", "r²SCAN relaxation, 2 runs (30 atoms): 24 s (20 k-points, 7 steps) and 75 s (30 k-points, 9 steps) on 4 vCPUs (Intel Xeon).", "r²SCAN single point with band energies, 2 runs (30 atoms, 30 k-points): 21 s (bands at 15 k-points) and 29 s (bands at 67 k-points) on 4 vCPUs.", "Together these used 21 vCPU-minutes."]}}